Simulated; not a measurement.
{"formula": "LaSc5Zn4", "space_group": "P4/mmm", "property": "Bader charges", "method": {"name": "r²SCAN, with Bader's analysis of the density", "program": "our DFT code", "known_error": "In our tests on over 100 crystals, our DFT code's and VASP's mean charges of an element differed by 0.01 e in the median, and by about 0.3 e at most, in perchlorates, where our DFT code's match a calculation with all the electrons."}, "notes": ["Sites are numbered by element in the order of the structure's list, and are given only where an element's atoms differ by 0.05 e or more.", "A Bader charge is not an oxidation state: in a salt it's usually smaller, and in an alloy it also counts how the atoms share the space.", "Our own script averages the atoms' charges, and gives any maximum of the density on a bond between two like atoms of a non-metal or metalloid to those atoms.", "Electrons between the atoms, as in an electride, count as an atom's unless the density has a maximum there."], "structure": {"cell": {"a": 3.35, "c": 18.63}, "sites": [["La", "1a", 0, 0, 0], ["Sc", "1d", 0.5, 0.5, 0.5], ["Sc", "2h", 0.5, 0.5, 0.1457], ["Sc", "2h", 0.5, 0.5, 0.3223], ["Zn", "2g", 0, 0, 0.2327], ["Zn", "2g", 0, 0, 0.4105]], "relaxed_in": "r²SCAN", "starting_structure": "a calculated one from the Alexandria database"}, "values": {"mean_charges_e": {"La": -0.23, "Sc": 1.3, "Zn": -1.56}, "charges_of_unlike_sites_e": {"Sc1": 1.45, "Sc2": 1.07, "Sc3": 1.45, "Zn1": -1.66, "Zn2": -1.47}, "mean_basin_volumes_Å3": {"La": 35.4, "Sc": 14.0, "Zn": 25.9}}, "ground_state": {"method": "r²SCAN", "program": "our DFT code", "energy_above_hull_meV_per_atom": 32, "magnetic_order": "none"}, "run_times": {"this_property": ["Our DFT code, r²SCAN single point with Bader charges (10 atoms, 484 k-points): 27 s on 4 vCPUs (AMD EPYC)."]}}